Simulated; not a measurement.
{"formula": "GeP2Se6", "space_group": "R3", "property": "orbital make-up of the electronic states", "method": {"name": "r²SCAN+rVV10, with Löwdin's projections of the states", "program": "our DFT code", "known_error": "In our tests on 61 crystals, our DFT code and VASP agreed within 0.05 eV on a centre and 1 point on a share nine times in ten, but another choice of orbitals often changes a share by 10 to 60% of itself, and typically moves a centre by 0.1 eV, or by 0.3 for an early metal's d and 0.7 for a metal's p."}, "notes": ["Our DFT code projects the states on free atoms' orbitals, made orthogonal by Löwdin's method, and our own script averages over energy, so counts and shares are approximate.", "A shell's centre is the mean energy of the middle 80% of its filled states, over all its element's atoms, and its marks are the means around their 10% and 90% points. Its count includes its share of the bonds, so a formally empty shell has one too.", "Energies are from the valence-band top, and states are counted down to −17 eV. A shell may have gaps between its marks, so its centre is a mean and needn't be a level. Weight in a distant band can pull a mark far out, and the centre too.", "The shares of the highest filled and the lowest empty state are means over any states that are degenerate with them. Those within 0.3 eV can differ, since a flatter band nearby can outweigh that state.", "The rest of the states lies in shells that aren't named, such as most elements' outer s, or in no orbital, as between the atoms.", "These states are calculated without spin–orbit coupling, which would split Se 4p."], "caution": "The crystal's structure or ground state is in some doubt; see the notes after the results.", "structure": {"cell": {"a": 6.245, "c": 19.825}, "sites": [["Ge", "3a", 0, 0, 0], ["P", "3a", 0, 0, 0.2759], ["P", "3a", 0, 0, 0.3878], ["Se", "9b", 0.0048, 0.3181, 0.084], ["Se", "9b", 0.005, 0.6907, 0.9147]], "relaxed_in": "r²SCAN+rVV10", "starting_structure": "a calculated one from the Alexandria database"}, "values": {"filled_shells": {"Ge 4s": {"electrons_per_atom": 1.4, "centre_eV": -8.91, "lower_mark_eV": -13.9, "upper_mark_eV": -5.1}, "Ge 4p": {"electrons_per_atom": 2.2, "centre_eV": null, "lower_mark_eV": null, "upper_mark_eV": -2.1}, "P 3p": {"electrons_per_atom": 3.1, "centre_eV": null, "lower_mark_eV": null, "upper_mark_eV": -2.4}, "Se 4p": {"electrons_per_atom": 4.3, "centre_eV": -2.35, "lower_mark_eV": -6.4, "upper_mark_eV": -0.3}}, "shares_within_0.3_eV_of_the_valence_band_top_percent": {"Se 4p": 94, "P 3p": 2, "the rest": 3}, "shares_within_0.3_eV_of_the_conduction_band_bottom_percent": {"Se 4p": 63, "Ge 4s": 25, "P 3p": 1, "the rest": 11}, "shares_of_the_highest_filled_state_percent": {"Se 4p": 96, "the rest": 4}, "shares_of_the_lowest_empty_state_percent": {"Se 4p": 61, "Ge 4s": 27, "P 3p": 1, "the rest": 12}}, "ground_state": {"method": "r²SCAN+rVV10", "program": "our DFT code", "energy_above_hull_meV_per_atom": 5, "magnetic_order": "none"}, "notes_on_the_results": {"notes": ["Part of Ge 4p lies far down, among the s bands, which pull its lower mark down to −13.5 eV, and can pull its centre too, which comes out at −5.36 eV, so neither is given as a value.", "Part of P 3p lies far down, among the s bands, which pull its lower mark down to −13.3 eV, and can pull its centre too, which comes out at −6.35 eV, so neither is given as a value.", "The remaining notes are on the crystal's structure and ground state.", "At its size, the gap in r²SCAN+rVV10 is typically 20 to 40% too narrow, by our tests, and can be under half the real one."]}, "run_times": {"this_property": ["Our DFT code, r²SCAN+rVV10 single point with density of states (9 atoms, 6×6×6 k-mesh, 11×11×11 k-mesh for the density of states): 34 s on 16 vCPUs (AMD EPYC)."]}}